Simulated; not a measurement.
{"formula": "BaRh2Si2", "space_group": "P2_1/c", "property": "vacancy", "of": {"defect": "Si vacancy", "site": ["Si", "4e", 0.4358, 0.6507, 0.6847], "charge": 0}, "method": {"name": "r²SCAN supercell, relaxed in a fixed cell", "program": "dft", "known_error": "In 25 pure metals the vacancy's energy was 0.3 eV from the measured one on average and up to 1.1 eV off; no alloy or metallic compound was checked, and of magnetic compounds only two oxides, whose O vacancies were 0.3 and 0.9 eV too high."}, "notes": ["It is in a supercell of 60 atoms that repeats every 10.2 Å.", "In the compound the chemical potential of Si is at most its element's, and wherever it is lower, the vacancy costs less by as much.", "An element's sites are numbered in the order in which the structure lists them."], "caution": "The crystal's structure or ground state is in some doubt; see the notes after the results.", "structure": {"cell": {"a": 7.927, "b": 6.72, "c": 7.679, "beta": 91.36}, "sites": [["Ba", "4e", 0.2358, 0.1152, 0.4953], ["Rh", "4e", 0.1391, 0.668, 0.6717], ["Rh", "4e", 0.3785, 0.6032, 0.386], ["Si", "4e", 0.0749, 0.5781, 0.3731], ["Si", "4e", 0.4358, 0.6507, 0.6847]], "relaxed_in": "r²SCAN", "starting_structure": "a calculated one from the Materials Project"}, "values": {"formation_energy_with_its_atom_put_in_its_element_eV": 3.15, "the_same_with_no_atom_moved_eV": 3.41, "element_as": "Si (space group Fd-3m)", "change_of_net_moment_muB": 0.0}, "ground_state": {"method": "r²SCAN", "program": "dft", "energy_above_hull_meV_per_atom": 0, "magnetic_order": "none"}, "notes_on_the_results": {"notes": ["Of the sites that DFT relaxed, the cheapest is Si2.", "Relaxing moves the nearest atoms: 4 Rh by up to 0.16 Å outwards.", "A learned potential (PET-OMat) gave DFT its first guesses, and found no other low minimum by pushing the atoms around this vacancy. Also relaxed: Si1, 0.21 eV higher (its largest move is Rh's 0.15 Å). That comparison is only on the relaxation's coarser k-points.", "The remaining notes are on the crystal's structure and ground state.", "Learned potentials relaxed some other structures of this formula and put them higher, and DFT didn't calculate them, so one may still be lower."]}, "run_times": {"this_property": ["The learned potential PET-OMat, relaxations of a supercell with a vacancy (59 atoms, 2 defect positions): 40 s on 16 vCPUs (AMD EPYC).", "r²SCAN relaxation in a fixed cell, 3 runs (18 k-points): from 57 s (60 atoms, 5 steps) to 72 s (59 atoms, 6 steps) on 16 vCPUs (AMD EPYC), summing to 3.2 min.", "r²SCAN single point, 8 runs: from 31 s (59 atoms, 18 k-points) to 3.3 min (59 atoms, 144 k-points) on 16 vCPUs (AMD EPYC), summing to 12 min.", "r²SCAN single point (20 atoms, 54 k-points): 23 s on 4 vCPUs (AMD EPYC).", "Together these used 4.2 vCPU-hours.", "Its runs, timed or not, include those on the perfect crystal, but not any shared ones behind its element's energy."]}}